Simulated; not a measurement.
{"formula": "Sc2Mn2C3", "space_group": "C2/m", "property": "magnetic ground state among collinear orders", "method": {"name": "r²SCAN", "program": "dft", "known_error": "On metals of V to Ni other than oxides and halides in our tests, it told rightly whether a magnet has a net moment or is an antiferromagnet in 82 of 96, made strong magnets' net moments 14% too large on average, and gave moments to 13 of 22 that have no magnetic order. Its competing phases and elements may have used any of our builds. Put on one zero, their energies agreed within 0.13 meV per atom in nine of ten, but about one magnetic run in fifty ended in another state."}, "notes": ["The moments are spins alone, and a site's is that within a sphere whose radius is about 0.4 of its atom's shortest bond.", "A label such as C2 counts that element's sites, in the structure's order.", "Plain r²SCAN's moments in the antiferromagnetic metals that we tested were about right where the measured ones are large, but 1 to 2 μB too high where those are about 2 μB or less. Plain r²SCAN also gives moments, small or large, to many metals that have no magnetic order."], "caution": "Some of these results are doubtful; see the notes after them.", "structure": {"cell": {"a": 10.221, "b": 3.211, "c": 5.271, "beta": 108.16}, "sites": [["Sc", "4i", 0.3869, 0, 0.6886], ["Mn", "4i", 0.1518, 0, 0.8775], ["C", "2a", 0, 0, 0], ["C", "4i", 0.2801, 0, 0.2465]], "relaxed_in": "r²SCAN", "starting_structure": "a calculated one, made by putting other elements into a structure from the Materials Project or the Crystallography Open Database and relaxing it with the learned potential PET-OMat"}, "values": {"magnetic_order": "antiferromagnetic", "kind_of_order_is_decided_in_this_method": true, "net_moment_μB_per_formula_unit": 0.0, "site_moments_μB": {"Mn": [1.69, -1.69], "C2": [0.07, -0.07]}, "list_of_orders": [{"order": "the ground state's order (spins opposed in all of the Mn–Mn pairs at 2.58 Å, all at 3.71 Å and all at 4.22 Å)", "energy_meV_per_magnetic_atom": -117}, {"order": "spins opposed in all of the Mn–Mn pairs at 2.58 Å, all at 3.71 Å and none at 4.22 Å", "energy_meV_per_magnetic_atom": -109}, {"order": "spins opposed in all of the Mn–Mn pairs at 2.58 Å, none at 3.71 Å and none at 4.22 Å", "energy_meV_per_magnetic_atom": -32}, {"order": "parallel spins (1.3 μB on Mn)", "energy_meV_per_magnetic_atom": 0}]}, "ground_state": {"method": "r²SCAN", "program": "dft", "energy_above_hull_meV_per_atom": 37}, "notes_on_the_results": {"notes": ["By their coarse meshes of k-points, the list's energies can be several meV off.", "Spins are opposed in all of the Mn–Mn pairs at 2.58 Å and in none at 3.21 Å. The spins form alternating (100) layers, 1.9 to 2.9 Å apart.", "This is the lowest state found from 26 collinear starts. The list's distances and energies, per Mn, are from rougher runs with fewer k-points, on one structure close to the final one. With the two compared states relaxed and with the full k-points, this state lies 100 meV per Mn below parallel spins. The list leaves out further states, from +44 up."]}}